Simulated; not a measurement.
{"formula": "Rb4U3Se10", "space_group": "I4/mmm", "property": "band gap", "method": {"name": "HSE06, without phonons or spin–orbit coupling", "program": "dft", "known_error": "In our tests HSE06 left no gap in two magnets that are measured to have one of about 1 eV or more."}, "notes": ["The calculation keeps the crystal's symmetry, so it could miss a gap that needs orbitals or charges to order, or atoms to pair.", "The remaining notes are on the crystal's structure and ground state.", "A partly filled 5f shell has several states in r²SCAN, and a calculation can end in one that is up to 0.1 eV per atom above the lowest, with another gap and another ranking of the magnetic orders.", "The ground state's moments on uranium are the spins alone, without the orbital moments that spin–orbit coupling brings. The real moments on uranium, and their order, may be quite different, or they may vanish.", "r²SCAN puts the filled 5f levels of uranium too high and the empty ones too low, which can close a gap.", "r²SCAN+rVV10 can give a metal moments that are too large, or that the real one lacks, and can choose the wrong order."], "caution": "The crystal's structure or ground state is in some doubt; see the notes after the results.", "structure": {"cell": {"a": 5.438, "c": 38.611}, "sites": [["Rb", "4e", 0, 0, 0.2977], ["Rb", "4e", 0, 0, 0.4297], ["U", "2a", 0, 0, 0], ["U", "4e", 0, 0, 0.1415], ["Se", "4c", 0, 0.5, 0], ["Se", "4e", 0, 0, 0.0695], ["Se", "4e", 0, 0, 0.2089], ["Se", "8g", 0, 0.5, 0.1377]], "relaxed_in": "r²SCAN+rVV10", "starting_structure": "a calculated one from the Alexandria database"}, "values": {"band_gap_eV": 0.0}, "ground_state": {"method": "r²SCAN+rVV10", "program": "dft", "energy_above_hull_meV_per_atom": 46, "band_gap_eV": 0.0, "band_gap_with_spin_orbit_eV": 0.0, "magnetic_order": "antiferromagnetic"}, "notes_on_the_results": {"notes": ["The remaining notes are on the crystal's structure and ground state.", "Against the structure on which the magnetic orders were first compared, the lowest one's relaxation shifts atoms by up to 0.04 Å.", "Spin–orbit coupling takes the ground state's density of states at the Fermi level from 0.36 to 0.69 per eV per atom. So large a change may come from a sharp peak, and is then unreliable."]}, "run_times": {"this_property": ["HSE06 single point with band energies, 2 runs (34 atoms, 9 k-points, bands at 3 k-points, spin-polarised): 41 min to 1.7 h each on 32 vCPUs (Intel Xeon).", "PBEsol+U single point, 2 runs (34 atoms, 6 k-points, spin-polarised): 2.3 to 3.6 min each on 4 vCPUs (Intel Xeon).", "PBEsol+U single point (34 atoms, 6 k-points, spin-polarised): 13 min on 16 vCPUs (Intel Xeon).", "PBEsol+U search for the lowest filling of the orbitals (34 atoms, 6 k-points, spin-polarised, light settings): 55 min on 16 vCPUs (Intel Xeon).", "PBEsol+U single point, with its SCF unconverged (34 atoms, 6 k-points, spin-polarised): 19 min on 4 vCPUs (Intel Xeon).", "Together these used 95 vCPU-hours."]}}